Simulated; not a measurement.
{"formula": "Zr2V2Ru", "space_group": "I4/mmm", "property": "magnetic moments under pressure", "method": {"name": "r²SCAN, from cells of slightly less and more volume with the shape and atoms relaxed, at 0 K", "program": "dft", "known_error": "In our tests of r²SCAN on three strongly magnetic metals, the net moment's fall with pressure was within 12% of the measured one in two of them, but three times too small in YFe₂, and in 29 crystals whose d ln m/d ln V was 1 or more, another meta-GGA found no magnetic order in half, and typically differed by a factor of two in the rest."}, "notes": ["r²SCAN can give V, Cr or Mn moments that are too large, or that the real metal lacks, and may then make it far too soft. In one test, on ten metals in which a third or more of the atoms were of those elements and had at least 1 μB, three bulk moduli were 24 to 43% below the measured ones, and the rest within 18%.", "The remaining notes are on the crystal's structure and ground state.", "A non-collinear magnetic order, of which none was calculated, may be lower.", "r²SCAN can give a metal moments that are too large, or that the real one lacks, and can choose the wrong order.", "r²SCAN's large moments on V made several metals' volumes over 5% too large in our tests."], "caution": "Some of these results are doubtful; see the notes after them.", "values": {"log_moment_slope_with_log_volume": 2.6, "hydrostatic_bulk_modulus_GPa": 133}, "structure": {"cell": {"a": 3.253, "c": 16.305}, "sites": [["Zr", "4e", 0, 0, 0.4003], ["V", "4e", 0, 0, 0.2099], ["Ru", "2a", 0, 0, 0]], "relaxed_in": "r²SCAN", "starting_structure": "a guess, made by putting other elements into a known structure and scaling its cell"}, "ground_state": {"method": "r²SCAN", "program": "dft", "energy_above_hull_meV_per_atom": 66, "magnetic_order": "antiferromagnetic"}, "notes_on_the_results": {"notes": ["With 2% less and more volume (steps of 0.02 in ln V), and the shape and atoms relaxed, in the same magnetic order, the pressure changes by +2.76 and −2.55 GPa, which is a bulk modulus of 133 GPa. Each 1% of volume changes a by 0.34% and c by 0.32%.", "The integral of the spin density's size, which is 0.83 μB per atom, changes by −5.29% when squeezed and by +5.10% when stretched, so d ln m/d ln V is 2.60.", "Its elastic constants didn't settle whether the structure is mechanically stable, and these results are for it with its symmetry kept.", "The remaining notes are on the crystal's structure and ground state.", "In its magnetic order, a distortion strains the crystal by up to 0.4% and shifts atoms by up to 0.03 Å, which is averaged out in the structure that is given."]}, "run_times": {"this_property": ["r²SCAN relaxation in a fixed cell, 6 runs (20 atoms, 270 k-points, spin-polarised): from 59 s (3 steps) to 2.9 min (4 steps) on 16 vCPUs, summing to 11 min."]}}